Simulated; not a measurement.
{"formula": "C16H32In2N4", "space_group": "P-1", "property": "effective masses", "method": {"name": "r²SCAN+rVV10 without spin–orbit coupling or phonons, as the bare bands' conductivity masses, averaged over each edge's carriers at 300 K", "program": "The DFT code and BoltzTraP2 26.3.1", "known_error": "We have no test on crystals of molecules or on bands as narrow as its electrons', whose masses depend strongly on the functional, and whose real carriers often hop as small polarons."}, "notes": ["A carrier's mass is the harmonic mean over directions.", "The distance to the next band is the least at one k-point, among the states within 0.1 eV of the edge.", "A density-of-states mass gives the effective density of states at 300 K, and can lie under the conductivity mass where a band isn't parabolic.", "Values are capped at 50 mₑ. A heavier mass is only rough, and the interpolation's noise can make it far too light.", "Coordinates of k are in the reciprocal axes of the conventional cell.", "The remaining notes are on the crystal's structure and ground state.", "In a crystal of molecules, the gap in r²SCAN+rVV10 was typically 35 to 45% narrower than by G₀W₀ in our tests."], "structure": {"cell": {"a": 5.505, "b": 8.05, "c": 11.516, "alpha": 85.32, "beta": 85.27, "gamma": 76.55}, "sites": [["N", "2i", 0.0023, 0.2118, 0.2808], ["N", "2i", 0.2035, 0.1084, 0.4319], ["H", "2i", 0.0353, 0.7069, 0.2676], ["H", "2i", 0.0441, 0.2575, 0.9837], ["H", "2i", 0.1505, 0.5332, 0.6621], ["H", "2i", 0.1097, 0.0335, 0.8459], ["H", "2i", 0.1105, 0.3303, 0.5321], ["H", "2i", 0.205, 0.4843, 0.8429], ["H", "2i", 0.2099, 0.3377, 0.0835], ["H", "2i", 0.253, 0.1136, 0.074], ["H", "2i", 0.3066, 0.8876, 0.9391], ["H", "2i", 0.3029, 0.0441, 0.6013], ["H", "2i", 0.3391, 0.867, 0.5131], ["H", "2i", 0.3651, 0.5823, 0.9338], ["H", "2i", 0.3899, 0.9025, 0.7878], ["H", "2i", 0.4447, 0.5863, 0.7818], ["H", "2i", 0.4272, 0.8234, 0.1183], ["H", "2i", 0.4831, 0.3024, 0.638], ["In", "2i", 0.2989, 0.7958, 0.2602], ["C", "2i", -0.0356, 0.3412, 0.3565], ["C", "2i", 0.1002, 0.7643, 0.8378], ["C", "2i", 0.1162, 0.2356, 0.0706], ["C", "2i", 0.0921, 0.2762, 0.4517], ["C", "2i", 0.1515, 0.066, 0.3263], ["C", "2i", 0.2327, 0.9065, 0.8528], ["C", "2i", 0.2893, 0.5932, 0.8482], ["C", "2i", 0.3632, -0.0025, 0.5149]], "relaxed_in": "r²SCAN+rVV10", "starting_structure": "a measured one from the Crystallography Open Database"}, "values": {"electron_mass_mₑ": 5.5, "electron_masses_by_direction_mₑ": {"at 22° from a": 3.7, "at 19° from the normal to the ac plane": 4.7, "at 12° from the normal to the ab plane": 16}, "electron_density_of_states_mass_mₑ": 4.5, "effective_density_of_conduction_states_at_300_K_per_cm3": 2.4e+20, "conduction_bottom_at": "Γ", "distance_to_the_next_conduction_band_eV": 0.26, "hole_mass_mₑ": 2.8, "hole_masses_by_direction_mₑ": {"at 6° from b": 1.5, "at 7° from the normal to the bc plane": 2.5, "normal to the ab plane": "over 50"}, "hole_density_of_states_mass_mₑ": 3.3, "effective_density_of_valence_states_at_300_K_per_cm3": 1.5e+20, "valence_top_at": "zone-boundary point k = (0, 0, 0.5)", "distance_to_the_next_valence_band_eV": 0.13}, "ground_state": {"method": "r²SCAN+rVV10", "program": "dft", "energy_above_hull_meV_per_atom": 194, "magnetic_order": "none"}, "notes_on_the_results": {"notes": ["The valence band comes within 0.02 eV of its top at Γ too.", "Holes, whose edge lies at the zone-boundary point k = (0, 0, 0.5): 1.49 mₑ at 6° from b, 2.54 at 7° from the normal to the bc plane and 66 normal to the ab plane, with a harmonic mean of 2.78. Their band comes within 0.02 eV of that edge at Γ, where the gap counts as direct. Their density-of-states mass, with all bands and valleys, is 3.34 mₑ. At the edge's own wavevector, the next band lies 0.16 eV lower. Among the states within 0.1 eV of the edge, that vertical distance falls to about 0.13 eV.", "The remaining notes are on the crystal's structure and ground state.", "Its volume ends 6% smaller than in the measured structure from which it began. The calculation leaves out thermal and zero-point expansion."]}, "run_times": {"this_property": ["r²SCAN+rVV10 single point with band energies, 5 runs (54 atoms, 24 k-points): from 10 s (bands at 62 k-points) to 57 s (bands at 320 k-points) on 16 vCPUs, summing to 2.1 min.", "BoltzTraP2, band interpolation and Boltzmann transport (54 atoms, 5 bands, 383 irreducible k-points): 4 s on 4 vCPUs (Intel Xeon).", "Together these used 35 vCPU-minutes."]}}